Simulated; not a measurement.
{"material": "amorphous Hf₅₈La₃₅Y₇ oxide", "family": "amorphous high-κ oxides", "design": {"base": "Hf", "second": "La", "second_percent": 35, "third": "Y", "third_percent": 7, "fourth": null, "fourth_percent": 0, "nitrogen": 0}, "nominal_atomic_percent": {"Hf": 20.79, "La": 12.54, "O": 64.16, "Y": 2.51}, "method": "One cell of this glass, which learned potentials quenched from the melt and DFT then relaxed. One cell's values scatter about the glass's. Springs kept the hot anions from pairing. So fast a quench leaves more disorder than a real glass has, and the composition may really crystallise or unmix. VASP then calculated the cells in r²SCAN+rVV10 at one k-point, without spin. A cell counts as relaxed if no force is over 0.15 eV/Å. A learned potential proposes how the ions follow a strain or a field, and directions in which it slides are pinned. That can leave one cell's modulus a fifth too high. The moduli are Voigt's averages, an upper bound. Neighbours are counted within 1.32 times the cation's usual distance to its three nearest anions, and their means are over the cations. The mean bond length averages each kind of bond's median. The formation energy is from the elements' crystals and molecules, whose runs had their own cutoff and k-meshes, with no correction. The electrons' responses are plain r²SCAN's. The spectrum is of independent electrons on a finer mesh, with the empty bands raised by HSE06's shift. Tauc's line is fitted where α is 30,000 to 200,000 per cm, and no gap is given where it ends well below the cells' lowest transitions. The index is at 633 nm, from ε∞ in a finite field, with that spectrum's dispersion.", "check_against_measurements": {"summary": "Against measurements on dense films and bulk glasses of oxides and oxynitrides, this method's mean error, and its root-mean-square error in a change, were: density 1% low and 5% (45 cases); Young's modulus 18% low and 21% (29 cases); index 1% high and 3% (34 cases); dielectric constant κ 3% low and 37% (76 cases); Tauc gap 13% low and 23% (31 cases, and 1 with no value). Over amorphous materials of all sorts, they were 1% high and 2% for 50 bond lengths, and 1% high and 13% for 53 coordination numbers. No formation energy or thermal conductivity was compared.", "properties": {"density": {"bar": "met", "least_change_taken_as_resolved": "12%"}, "Young's modulus": {"bar": "missed, with an error in a change of 21% (23% among films), against a bar of 11% and 64% for predicting no change", "least_change_taken_as_resolved": "26%"}, "refractive index": {"bar": "missed, with an error in a change of 4.1% among films, against a bar of 3.5% and 19% for predicting no change", "least_change_taken_as_resolved": "7%"}, "dielectric constant κ": {"bar": "missed, with an error in a change of 37% (45% among films), against a bar of 15% and 90% for predicting no change", "least_change_taken_as_resolved": "57%"}, "Tauc gap": {"bar": "missed, with an error in a change of 23%, against a bar of 9% and 39% for predicting no change", "least_change_taken_as_resolved": "26%"}, "mean bond length": {"bar": "missed, with an error in a change of 2.7% among films, against a bar of 2% and 22% for predicting no change", "least_change_taken_as_resolved": "4%"}, "mean coordination number": {"bar": "missed, with an error in a change of 13% (15% among films), against a bar of 10% and 69% for predicting no change", "least_change_taken_as_resolved": "17%"}}}, "known_limit": "In the comparison with measurements, five of nine films with much La or Zr had a calculated κ of 1.6 to 1.8 times the measured one, though two of LaLuO₃ had a third too little. So a rise in κ that comes from adding either may not be real.", "atoms_in_the_cell": {"Hf": 21, "La": 12, "O": 63, "Y": 2}, "density_g_per_cm3": 7.949, "youngs_modulus_gpa": 100.786, "mean_coordination": 6.514, "mean_bond_length_angstrom": 2.265, "formation_energy_ev_per_atom": -3.75, "static_dielectric_constant": 24.453, "refractive_index": 2.055, "tauc_gap_ev": 5.499, "bulk_modulus_gpa": 66.573, "shear_modulus_gpa": 40.389, "electronic_dielectric_constant": 4.102, "hse06_gap_between_levels_at_gamma_ev": 5.297, "failures": [], "structure_from_the_learned_potential": {"cubic_cell_side_angstrom": 11.147, "positions_angstrom": {"Hf": [[10.113, 0.287, 10.978], [5.423, 6.375, 6.925], [3.843, 2.855, 5.292], [3.361, 3.079, 2.156], [1.03, 8.792, 0.28], [8.244, 10.259, 2.597], [6.984, 7.924, 9.049], [4.569, 10.994, 8.632], [9.498, 2.127, 2.374], [8.538, 5.004, 6.52], [6.39, 3.933, 4.149], [1.235, 0.057, 2.699], [1.976, 1.402, 7.371], [2.567, 4.522, 8.334], [9.142, 7.632, 0.789], [8.751, 5.162, 2.775], [7.783, 11.07, 8.415], [3.116, 9.837, 5.449], [10.265, 0.201, 5.108], [8.551, 8.864, 6.302], [8.039, 5.235, 10.158]], "La": [[6.384, 1.809, 0.738], [10.708, 6.814, 8.326], [0.365, 3.774, 4.817], [6.305, 7.601, 3.792], [4.328, 9.862, 1.653], [4.437, 6.184, 0.232], [3.081, 6.389, 3.874], [0.422, 4.599, 0.496], [2.552, 1.451, 10.667], [6.337, 0.412, 4.949], [6.068, 2.946, 8.304], [0.095, 8.072, 3.979]], "O": [[8.259, 3.26, 7.519], [3.915, 1.869, 8.507], [8.627, 0.555, 1.188], [8.62, 9.171, 8.303], [8.646, 4.202, 4.651], [8.604, 0.895, 3.943], [9.203, 7.069, 2.968], [10.389, 3.968, 2.565], [0.862, 10.989, 0.438], [6.371, 11.038, 2.448], [4.612, 7.587, 2.244], [6.763, 3.822, 10.477], [4.496, 4.667, 4.647], [4.339, 11.044, 10.646], [3.857, 9.549, 7.342], [2.974, 8.251, 10.976], [6.764, 8.0, 6.93], [0.063, 1.469, 6.515], [3.286, 5.04, 1.922], [2.085, 8.205, 5.163], [2.328, 3.383, 6.529], [10.011, 4.678, 9.608], [10.313, 2.208, 0.453], [3.006, 0.698, 2.113], [10.527, 4.571, 6.882], [4.606, 9.903, 4.21], [9.641, 0.701, 9.114], [10.308, 10.231, 3.111], [6.08, 0.453, 7.369], [0.85, 5.834, 4.061], [4.586, 7.3, 5.455], [11.074, 1.543, 3.555], [1.394, 10.784, 4.655], [2.27, 11.071, 8.634], [3.41, 0.886, 5.956], [6.98, 1.222, 9.716], [2.397, 2.924, 3.947], [4.348, 2.717, 0.447], [0.772, 8.419, 9.443], [1.648, 2.857, 1.163], [4.93, 7.242, 8.768], [7.716, 9.401, 4.462], [10.424, 9.432, 5.746], [2.531, 5.03, 10.235], [7.747, 3.14, 2.437], [8.992, 5.503, 0.808], [9.336, 6.973, 6.339], [9.979, 9.423, 0.293], [4.459, 4.7, 7.71], [1.747, 9.258, 2.255], [0.074, 7.178, 0.972], [7.363, 5.762, 8.223], [8.521, 11.08, 6.432], [1.306, 2.79, 8.83], [6.292, 9.783, 9.255], [5.08, 2.504, 3.338], [6.73, 5.487, 2.869], [6.678, 6.735, 10.758], [6.733, 5.495, 5.619], [5.909, 2.674, 5.76], [8.933, 7.257, 9.932], [7.615, 8.652, 1.622], [1.882, 6.287, 7.816]], "Y": [[10.219, 2.83, 8.328], [2.831, 8.126, 8.72]]}}, "structure_relaxed_by_dft": {"cubic_cell_side_angstrom": 11.13, "positions_angstrom": {"Hf": [[10.108, 0.296, 10.951], [5.409, 6.36, 6.905], [3.847, 2.847, 5.307], [3.347, 3.046, 2.172], [1.024, 8.786, 0.296], [8.242, 10.244, 2.578], [6.973, 7.907, 9.022], [4.576, 10.984, 8.603], [9.479, 2.131, 2.356], [8.533, 5.004, 6.51], [6.387, 3.928, 4.142], [1.237, 0.08, 2.705], [1.958, 1.387, 7.352], [2.546, 4.512, 8.319], [9.121, 7.624, 0.795], [8.737, 5.161, 2.771], [7.781, 11.049, 8.389], [3.128, 9.819, 5.446], [10.251, 0.198, 5.101], [8.539, 8.856, 6.284], [8.029, 5.229, 10.143]], "La": [[6.366, 1.794, 0.732], [10.688, 6.821, 8.309], [0.353, 3.754, 4.817], [6.299, 7.597, 3.794], [4.315, 9.835, 1.636], [4.431, 6.142, 0.251], [3.067, 6.371, 3.873], [0.428, 4.587, 0.496], [2.56, 1.456, 10.643], [6.316, 0.417, 4.911], [6.061, 2.944, 8.298], [0.091, 8.061, 3.962]], "O": [[8.246, 3.258, 7.517], [3.9, 1.859, 8.496], [8.629, 0.563, 1.177], [8.613, 9.141, 8.283], [8.641, 4.19, 4.646], [8.589, 0.893, 3.92], [9.173, 7.072, 2.972], [10.374, 3.964, 2.557], [0.87, 10.979, 0.432], [6.369, 11.028, 2.421], [4.584, 7.553, 2.234], [6.751, 3.814, 10.459], [4.494, 4.665, 4.666], [4.346, 11.029, 10.625], [3.878, 9.525, 7.324], [2.966, 8.24, 10.97], [6.76, 7.984, 6.895], [0.053, 1.472, 6.498], [3.244, 5.013, 1.93], [2.072, 8.201, 5.164], [2.318, 3.365, 6.535], [10.011, 4.697, 9.596], [10.293, 2.221, 0.415], [3.021, 0.707, 2.116], [10.519, 4.557, 6.887], [4.618, 9.879, 4.197], [9.633, 0.687, 9.085], [10.304, 10.231, 3.105], [6.083, 0.472, 7.348], [0.835, 5.823, 4.08], [4.563, 7.307, 5.456], [11.05, 1.545, 3.544], [1.409, 10.785, 4.657], [2.271, 11.024, 8.594], [3.429, 0.872, 5.96], [6.977, 1.212, 9.702], [2.39, 2.91, 3.97], [4.336, 2.739, 0.451], [0.764, 8.417, 9.443], [1.629, 2.816, 1.185], [4.925, 7.231, 8.749], [7.72, 9.387, 4.436], [10.415, 9.413, 5.727], [2.517, 5.009, 10.226], [7.728, 3.138, 2.428], [8.968, 5.494, 0.808], [9.326, 6.962, 6.316], [9.953, 9.425, 0.332], [4.438, 4.692, 7.701], [1.743, 9.257, 2.253], [0.068, 7.165, 0.978], [7.363, 5.759, 8.201], [8.511, 11.055, 6.41], [1.3, 2.759, 8.828], [6.287, 9.773, 9.22], [5.069, 2.486, 3.359], [6.717, 5.486, 2.861], [6.665, 6.711, 10.733], [6.733, 5.499, 5.601], [5.916, 2.683, 5.758], [8.908, 7.255, 9.925], [7.578, 8.636, 1.62], [1.876, 6.29, 7.821]], "Y": [[10.196, 2.827, 8.335], [2.828, 8.134, 8.715]]}}, "run_times": ["melt and quench on the learned potential PET-MAD-S 1.6 (with VASP's single points, to correct its pressure), 6 runs (98 to 103 atoms): 11,601 to 18,518 s each on 4 vCPUs (AMD EPYC, Intel Xeon).", "r²SCAN+rVV10 relaxation in VASP, 6 runs (98 to 103 atoms): 521 to 3,084 s each on 16 vCPUs (AMD EPYC, Intel Xeon).", "r²SCAN response to a field in VASP, 4 runs (98 to 103 atoms): 2,465 to 4,354 s each on 16 vCPUs (AMD EPYC, Intel Xeon).", "r²SCAN+rVV10 force constants in VASP, 4 runs (98 to 103 atoms): 868 to 1,456 s each on 16 vCPUs (AMD EPYC, Intel Xeon).", "r²SCAN+rVV10 elastic constants in VASP, 6 runs (98 to 103 atoms): 1,735 to 5,189 s each on 16 vCPUs (AMD EPYC, Intel Xeon).", "HSE06 levels in VASP, 4 runs (98 to 103 atoms): 354 to 685 s each on 16 vCPUs (AMD EPYC, Intel Xeon).", "r²SCAN optical spectrum in VASP, 4 runs (98 to 103 atoms): 773 to 1,609 s each on 16 vCPUs (AMD EPYC, Intel Xeon).", "r²SCAN response to a field in VASP (again, by damped steps, as the Born charges had missed their sum rule) (103 atoms): 2,799 s on 16 vCPUs (Intel Xeon)."]}